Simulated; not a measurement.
{"material": "Pt₂Ge on InAlP₂(001)", "family": "semiconductors under one contact", "design": {"semiconductor": "InAlP2", "face": "(001)", "contact": "Pt2Ge"}, "name": "Pt₂Ge on InAlP₂(001)", "semiconductor": "InAlP2", "semiconductor_face": "(001)", "contact": "Pt2Ge", "contact_structure": "Fe₂P type", "contact_space_group": "P-62m", "spin": "none, so any magnetic order is left out", "terminating_element": null, "segregated_element": null, "method": "Periodic cells of alternating semiconductor and contact, each with two interfaces and its own orientation of the contact, which takes the strain. The learned potential PET-MAD chose each cell's endings and arrangement. Our DFT code then relaxed all but the semiconductor's middle in r²SCAN (PAW, 480 eV). A barrier joins r²SCAN's Fermi level to the bulk's HSE06 band edges through the electrostatic potential in that middle, with spin–orbit coupling in the valence edge. It and the interface energy are means of the cell's two interfaces. The interface energy is against the bulk semiconductor and the strained contact, whose strain energy is the learned potential's, at the chemical potentials given, which are in the middle of any range that is left free, and against the pure element for any added atoms. That with no reservoir has each cell at the potentials that favour it least, of those that the two crystals allow with the difference between the two mixed elements held as given. A relaxation has settled once its forces are under 0.12 eV/Å and the next step promises under 0.03 eV, or once they are under 0.35 eV/Å and two steps have gained under 0.03 eV.", "check_against_measurements": {"summary": "The calculated electron barriers were compared with 84 published values, for cleanly laid metals and a few silicides on 16 semiconductors, and their difference between two semiconductors under one contact was 0.42 eV off (root mean square), or 0.38 eV without two partly finished cases. Diamond, SiC, GaN and ZnO were then set aside, as their barriers had been 0.6 to 1.2 eV off in separate checks of changing the contact, and on the other eleven it was 0.30 eV off, against 0.58 eV for predicting none, with barriers that were 0.16 eV too low on average, and nearly 0.4 eV on ZnS, ZnTe and CdTe. The difference between two contacts on one III–V crystal was worse than predicting none, and so was that between two nitrides or other such compounds on Si or Ge. On Ge, counting a later comparison, six of the seven contacts that were calculated under 0.35 eV measure 0.49 to 0.60. The ordered alloys, InAs, GaSb, AlSb, AlP, BP, BAs, BeTe, CdSe, the polar faces of CdS, compound contacts on any of these but Si and Ge, hole barriers, interface energies and the effect of changing the face are unchecked.", "properties": {"electron barrier": {"bar": "missed, with an error in a change of 0.42 eV, against a bar of 0.40 and 1.50 for predicting no change, once two partly finished cases are counted", "least_change_taken_as_resolved": "0.45 eV"}}, "failed": {"a barrier's change between two contacts on one III–V crystal": "an error in a change of 0.22 eV, against a bar of 0.40 and 0.17 for predicting no change", "a barrier's change between two nitrides or other such compounds on Si or Ge": "an error in a change of 0.36 eV, against a bar of 0.40 and 0.26 for predicting no change"}}, "notes": ["every interface is clean and at 0 K; the search lets the outer 3 to 4 Å of each crystal mix, which for a reactive metal can take up most or all of the contact, as that may be only 11 Å thick", "the search is short and can miss the lowest arrangement, and the barriers have no image lowering or band bending", "the k-mesh is shifted to leave out the zone's centre, so states at a band's very edge aren't sampled; a negative barrier means that the Fermi level lies in the band, and its size is rough", "VASP supplied the band edges' small steps from the k-mesh to the true extrema, and the spin–orbit shift", "the two mixed elements' chemical potentials differ as the energies of formation of InP and AlP do, or as nearly as the contact allows", "InAlP₂ is an ordered crystal, which stands for the alloy with equal parts"], "caution": "Some of these results are doubtful; see the notes after them.", "electron_barrier_eV": 0.94, "hole_barrier_eV": 1.3, "hse06_band_gap_eV": 2.23, "interface_energy_J_per_m2": 0.42, "interface_energy_with_no_reservoir_J_per_m2": 0.54, "values_are": "means over the cells", "cells_without_a_result": 0, "barrier_standard_error_eV": 0.27, "barrier_standard_error_is": "from the difference between a cell's two interfaces", "chemical_potentials_against_the_elements_eV": {"In": -0.36, "Al": -1.1, "P": -0.36, "Pt": -0.27, "Ge": -0.54}, "cells": [{"contact_face": "(10-10)", "contact_strains_percent": [6.9, -5.7], "area_angstrom2": 96.6, "formula": "Al25Ge31In24P47Pt65", "electron_barrier_eV": 0.94, "hole_barrier_eV": 1.3, "interface_energy_J_per_m2": 0.42, "rough_electron_barriers_at_the_semiconductors_upper_and_lower_faces_from_the_field_in_its_middle_eV": [0.66, 1.21], "depth_of_the_deepest_atom_whose_bonding_differs_from_the_bulks_angstrom": 4.2, "k_mesh": [4, 2, 1], "largest_force_eV_per_angstrom": 0.11, "relaxation_settled": true, "thickest_mixed_layer_angstrom": 2.6, "contact_atoms": 96, "contact_atoms_over_3.6_angstrom_from_the_semiconductors": 53, "structure_from_the_learned_potential": {"lattice_angstrom": [[8.024, 0.0, 0.0], [0.0, 12.035, 0.0], [-3.902, 3.726, 38.848]], "species": ["Ge", "Ge", "Ge", "Ge", "Ge", "Ge", "Pt", "Pt", "Pt", "Pt", "Pt", "Pt", "P", "Pt", "Pt", "Pt", "Pt", "Ge", "Pt", "Pt", "P", "P", "Pt", "P", "Pt", "Pt", "Pt", "P", "In", "In", "In", "In", "In", "In", "P", "P", "P", "P", "P", "P", "Al", "Al", "Al", "Al", "Al", "Al", "P", "P", "P", "P", "P", "P", "In", "In", "In", "In", "In", "In", "P", "P", "P", "P", "P", "P", "Al", "Al", "Al", "Al", "Al", "Al", "P", "P", "P", "P", "P", "P", "In", "In", "In", "In", "In", "In", "P", "P", "P", "P", "P", "P", "Al", "Al", "Al", "Al", "Al", "Al", "P", "P", "P", "P", "P", "P", "In", "In", "In", "In", "In", "In", "P", "P", "P", "P", "P", "Pt", "P", "Pt", "Al", "Al", "Al", "Al", "Al", "Pt", "Pt", "Pt", "Pt", "Al", "Pt", "Pt", "Pt", "Al", "Pt", "Ge", "Pt", "Pt", "Ge", "Ge", "Pt", "Pt", "Pt", "Pt", "Ge", "Pt", "Ge", "Ge", "Ge", "Ge", "Pt", "Pt", "Pt", "Pt", "Ge", "Ge", "Ge", "Ge", "Pt", "Pt", "Pt", "Pt", "Pt", "Pt", "Pt", "Pt", "Ge", "Ge", "Ge", "Ge", "Pt", "Pt", "Pt", "Pt", "Pt", "Pt", "Pt", "Pt", "Ge", "Ge", "Ge", "Ge", "Pt", "Pt", "Pt", "Pt", "Pt", "Pt", "Pt", "Pt", "Ge", "Ge", "Ge", "Ge", "Pt", "Pt", "Pt", "Pt"], "cartesian_positions_angstrom": [[6.983, 6.372, -15.613], [5.127, 9.67, -15.308], [3.076, 0.586, -15.211], [1.767, 3.432, -14.494], [6.236, 2.634, -14.563], [2.136, 8.518, -14.459], [5.56, 0.106, -14.669], [4.868, 7.178, -14.482], [7.678, 8.81, -14.56], [2.218, 6.03, -14.158], [4.215, 3.982, -14.008], [1.57, 11.046, -14.021], [7.657, 0.092, -13.567], [0.051, 2.316, -12.98], [7.649, 6.308, -13.265], [3.898, 9.578, -13.129], [2.591, 1.373, -12.636], [3.986, 6.1, -12.344], [6.588, 10.414, -12.465], [5.202, 1.855, -12.419], [8.009, 4.427, -12.074], [7.913, 8.396, -12.215], [2.29, 4.269, -11.782], [3.088, 11.353, -11.802], [5.671, 7.85, -11.716], [2.113, 7.821, -11.758], [5.77, 4.453, -11.625], [5.217, 11.914, -11.299], [2.083, 2.271, -10.049], [2.121, 9.713, -9.91], [5.926, 2.431, -9.845], [1.997, 6.033, -9.779], [5.99, 9.69, -9.784], [5.993, 6.188, -9.648], [0.029, 2.033, -8.464], [0.066, 10.024, -8.389], [3.953, 2.033, -8.283], [4.011, 9.987, -8.219], [0.018, 6.045, -8.204], [3.965, 6.02, -8.153], [0.016, 0.029, -7.106], [4.018, 0.015, -7.016], [-0.002, 3.976, -7.019], [0.035, 8.073, -6.976], [3.98, 3.993, -6.942], [4.013, 8.018, -6.907], [6.049, 0.004, -5.738], [6.021, 3.995, -5.698], [6.051, 8.031, -5.678], [1.995, 0.005, -5.726], [1.972, 4.002, -5.673], [2.005, 8.034, -5.651], [6.018, 10.03, -4.14], [6.018, 2.006, -4.14], [6.018, 6.018, -4.14], [2.006, 10.03, -4.14], [2.006, 2.006, -4.14], [2.006, 6.018, -4.14], [0.0, 10.03, -2.588], [0.0, 2.006, -2.588], [0.0, 6.018, -2.588], [4.012, 10.03, -2.588], [4.012, 2.006, -2.588], [4.012, 6.018, -2.588], [0.0, 0.0, -1.294], [0.0, 4.012, -1.294], [0.0, 8.024, -1.294], [4.012, 12.035, -1.294], [4.012, 4.012, -1.294], [4.012, 8.024, -1.294], [6.018, 0.0, 0.0], [6.018, 4.012, 0.0], [6.018, 8.024, 0.0], [2.006, 0.0, 0.0], [2.006, 4.012, 0.0], [2.006, 8.024, 0.0], [6.018, 10.03, 1.552], [6.018, 2.006, 1.552], [6.018, 6.018, 1.552], [2.006, 10.03, 1.552], [2.006, 2.006, 1.552], [2.006, 6.018, 1.552], [0.0, 10.03, 3.104], [0.0, 2.006, 3.104], [0.0, 6.018, 3.104], [4.012, 10.03, 3.104], [4.012, 2.006, 3.104], [4.012, 6.018, 3.104], [0.0, 0.0, 4.398], [0.0, 4.012, 4.398], [0.0, 8.024, 4.398], [4.012, 12.035, 4.398], [4.012, 4.012, 4.398], [4.012, 8.024, 4.398], [6.025, -0.045, 5.755], [6.017, 4.076, 5.697], [6.022, 8.09, 5.764], [2.002, -0.05, 5.696], [2.001, 3.939, 5.663], [2.008, 8.004, 5.65], [6.034, 2.026, 7.169], [2.011, 5.966, 7.139], [2.018, 9.974, 7.232], [1.936, 1.958, 7.25], [6.017, 6.07, 7.329], [6.11, 10.054, 7.471], [0.099, 6.032, 8.768], [3.908, 5.97, 8.796], [3.77, 1.884, 9.091], [0.286, 1.891, 9.276], [7.734, 10.11, 9.596], [6.038, 2.462, 9.712], [4.552, 10.144, 9.572], [2.131, 9.844, 9.76], [3.682, 7.889, 10.162], [-0.042, 4.205, 10.298], [0.433, 7.863, 10.27], [4.135, 4.162, 10.412], [3.373, 0.082, 10.66], [2.096, 2.646, 10.704], [2.109, 5.739, 10.724], [0.541, 0.05, 10.761], [6.008, 8.718, 10.952], [6.46, 0.752, 11.781], [6.122, 4.29, 11.908], [2.142, 8.197, 12.153], [4.418, 2.06, 12.133], [5.264, 6.558, 12.278], [4.667, 11.363, 12.827], [1.815, 10.644, 12.553], [7.716, 6.806, 12.436], [0.822, 4.172, 12.703], [0.873, 1.718, 12.822], [4.389, 9.005, 12.853], [3.525, 4.746, 12.935], [7.413, 10.462, 12.864], [6.686, 2.3, 13.935], [2.682, 0.622, 13.978], [6.969, 4.942, 14.163], [3.957, 7.176, 14.405], [1.713, 6.251, 13.978], [7.504, 8.431, 14.27], [3.976, 2.78, 14.471], [6.316, 11.978, 14.648], [4.357, 11.154, 15.94], [5.879, 8.358, 16.074], [2.067, 2.33, 16.168], [0.855, 4.954, 15.929], [7.603, 2.813, 16.266], [1.805, 11.857, 16.053], [5.735, 5.916, 16.094], [3.404, 8.924, 16.209], [5.289, 1.711, 16.364], [7.842, 10.45, 15.746], [3.614, 4.73, 15.982], [1.224, 7.763, 16.017], [8.023, 0.769, 17.593], [1.654, 9.99, 17.771], [5.934, 3.986, 17.79], [3.817, 6.932, 17.735], [5.687, -0.003, 18.252], [7.401, 9.022, 17.972], [3.592, 3.181, 18.02], [1.6, 6.001, 18.126], [1.043, 3.539, 18.469], [3.173, 0.493, 18.191], [7.201, 6.526, 18.071], [4.872, 9.578, 18.379], [6.567, 1.981, 19.828], [-0.294, 10.954, 19.634], [4.277, 5.141, 19.898], [2.153, 8.082, 19.738], [0.971, 1.162, 19.908], [2.817, 10.504, 19.852], [6.707, 4.486, 20.068], [4.631, 7.597, 20.111], [3.138, 2.412, 20.293], [5.06, 11.295, 20.593], [0.814, 5.58, 20.467], [7.004, 8.299, 20.373], [7.25, 0.494, 22.122], [1.112, 9.681, 21.774], [5.277, 3.584, 22.054], [2.944, 6.672, 21.962], [2.767, 4.237, 21.956], [4.753, 1.259, 22.021], [0.542, 7.389, 22.316], [6.721, 10.124, 22.167], [0.463, 3.063, 21.751], [2.526, 0.096, 21.79], [6.415, 6.162, 22.144], [4.827, 8.585, 22.506]]}, "structure_relaxed_in_r2scan": {"lattice_angstrom": [[8.024, 0.0, 0.0], [0.0, 12.035, 0.0], [-3.948, 4.067, 38.892]], "species": ["Ge", "Ge", "Ge", "Ge", "Ge", "Ge", "Pt", "Pt", "Pt", "Pt", "Pt", "Pt", "P", "Pt", "Pt", "Pt", "Pt", "Ge", "Pt", "Pt", "P", "P", "Pt", "P", "Pt", "Pt", "Pt", "P", "In", "In", "In", "In", "In", "In", "P", "P", "P", "P", "P", "P", "Al", "Al", "Al", "Al", "Al", "Al", "P", "P", "P", "P", "P", "P", "In", "In", "In", "In", "In", "In", "P", "P", "P", "P", "P", "P", "Al", "Al", "Al", "Al", "Al", "Al", "P", "P", "P", "P", "P", "P", "In", "In", "In", "In", "In", "In", "P", "P", "P", "P", "P", "P", "Al", "Al", "Al", "Al", "Al", "Al", "P", "P", "P", "P", "P", "P", "In", "In", "In", "In", "In", "In", "P", "P", "P", "P", "P", "Pt", "P", "Pt", "Al", "Al", "Al", "Al", "Al", "Pt", "Pt", "Pt", "Pt", "Al", "Pt", "Pt", "Pt", "Al", "Pt", "Ge", "Pt", "Pt", "Ge", "Ge", "Pt", "Pt", "Pt", "Pt", "Ge", "Pt", "Ge", "Ge", "Ge", "Ge", "Pt", "Pt", "Pt", "Pt", "Ge", "Ge", "Ge", "Ge", "Pt", "Pt", "Pt", "Pt", "Pt", "Pt", "Pt", "Pt", "Ge", "Ge", "Ge", "Ge", "Pt", "Pt", "Pt", "Pt", "Pt", "Pt", "Pt", "Pt", "Ge", "Ge", "Ge", "Ge", "Pt", "Pt", "Pt", "Pt", "Pt", "Pt", "Pt", "Pt", "Ge", "Ge", "Ge", "Ge", "Pt", "Pt", "Pt", "Pt"], "cartesian_positions_angstrom": [[6.534, 5.861, -15.532], [5.567, 9.693, -14.904], [3.187, 0.399, -15.416], [2.381, 3.241, -14.334], [6.353, 2.784, -14.801], [2.453, 8.53, -14.654], [5.713, 0.247, -14.772], [4.792, 7.322, -14.447], [7.992, 8.913, -14.406], [2.236, 6.032, -14.161], [4.585, 4.406, -14.464], [1.68, 11.082, -13.966], [7.732, 0.042, -13.524], [-0.07, 2.298, -12.969], [7.71, 6.31, -13.386], [3.913, 9.601, -13.031], [2.502, 1.437, -12.636], [3.903, 6.159, -12.316], [6.628, 10.412, -12.364], [5.19, 1.975, -12.702], [7.953, 4.419, -12.131], [7.877, 8.272, -12.133], [2.229, 4.255, -11.797], [3.088, 11.404, -11.781], [5.658, 7.786, -11.64], [2.057, 7.823, -11.668], [5.702, 4.504, -11.69], [5.226, 12.065, -11.457], [2.029, 2.262, -10.046], [2.123, 9.779, -9.92], [5.87, 2.372, -9.987], [2.01, 5.964, -9.759], [6.025, 9.646, -9.762], [5.99, 6.113, -9.61], [-0.045, 2.014, -8.505], [0.081, 10.024, -8.361], [3.944, 2.032, -8.334], [4.033, 10.008, -8.247], [0.029, 6.027, -8.194], [3.96, 6.017, -8.126], [-0.01, 0.034, -7.1], [4.009, 0.028, -7.023], [-0.026, 3.946, -7.031], [0.042, 8.066, -6.97], [3.964, 3.97, -6.945], [4.022, 8.04, -6.913], [6.03, 0.009, -5.727], [6.006, 3.994, -5.694], [6.054, 8.031, -5.672], [1.984, 0.011, -5.728], [1.952, 3.994, -5.676], [2.015, 8.034, -5.649], [6.018, 10.03, -4.14], [6.018, 2.006, -4.14], [6.018, 6.018, -4.14], [2.006, 10.03, -4.14], [2.006, 2.006, -4.14], [2.006, 6.018, -4.14], [0.0, 10.03, -2.588], [0.0, 2.006, -2.588], [0.0, 6.018, -2.588], [4.012, 10.03, -2.588], [4.012, 2.006, -2.588], [4.012, 6.018, -2.588], [0.0, 0.0, -1.294], [0.0, 4.012, -1.294], [0.0, 8.024, -1.294], [4.012, 12.035, -1.294], [4.012, 4.012, -1.294], [4.012, 8.024, -1.294], [6.018, 0.0, 0.0], [6.018, 4.012, 0.0], [6.018, 8.024, 0.0], [2.006, 0.0, 0.0], [2.006, 4.012, 0.0], [2.006, 8.024, 0.0], [6.018, 10.03, 1.552], [6.018, 2.006, 1.552], [6.018, 6.018, 1.552], [2.006, 10.03, 1.552], [2.006, 2.006, 1.552], [2.006, 6.018, 1.552], [0.0, 10.03, 3.104], [0.0, 2.006, 3.104], [0.0, 6.018, 3.104], [4.012, 10.03, 3.104], [4.012, 2.006, 3.104], [4.012, 6.018, 3.104], [0.0, 0.0, 4.398], [0.0, 4.012, 4.398], [0.0, 8.024, 4.398], [4.012, 12.035, 4.398], [4.012, 4.012, 4.398], [4.012, 8.024, 4.398], [6.025, -0.032, 5.742], [6.016, 4.093, 5.7], [6.025, 8.1, 5.758], [2.0, -0.038, 5.706], [2.005, 3.945, 5.683], [2.011, 7.993, 5.655], [6.048, 2.04, 7.155], [2.038, 5.968, 7.17], [1.999, 9.964, 7.227], [1.994, 1.964, 7.277], [6.043, 6.091, 7.336], [6.131, 10.072, 7.463], [0.116, 6.061, 8.788], [3.944, 5.999, 8.834], [3.841, 1.919, 9.107], [0.351, 1.893, 9.305], [7.791, 10.172, 9.589], [6.114, 2.476, 9.702], [4.603, 10.201, 9.565], [2.173, 9.828, 9.768], [3.726, 7.93, 10.182], [0.021, 4.22, 10.298], [0.478, 7.897, 10.273], [4.216, 4.173, 10.429], [3.463, 0.107, 10.631], [2.161, 2.684, 10.708], [2.225, 5.779, 10.741], [0.648, 0.083, 10.8], [6.044, 8.762, 10.963], [6.589, 0.843, 11.814], [6.199, 4.337, 11.927], [2.185, 8.244, 12.171], [4.516, 2.117, 12.141], [5.29, 6.569, 12.298], [4.774, 11.402, 12.71], [1.925, 10.709, 12.573], [7.73, 6.832, 12.398], [0.887, 4.234, 12.682], [1.008, 1.771, 12.893], [4.427, 9.063, 12.903], [3.575, 4.729, 12.949], [7.519, 10.558, 12.9], [6.808, 2.324, 13.993], [2.805, 0.598, 13.993], [7.045, 4.891, 14.229], [3.972, 7.189, 14.376], [1.721, 6.311, 13.916], [7.548, 8.473, 14.222], [4.128, 2.796, 14.513], [6.393, 12.008, 14.667], [4.436, 11.11, 15.935], [5.811, 8.495, 15.984], [2.12, 2.303, 16.116], [0.99, 4.939, 15.882], [7.657, 2.916, 16.431], [1.874, 11.815, 16.051], [5.7, 6.003, 15.977], [3.294, 8.947, 16.198], [5.467, 1.634, 16.412], [7.914, 10.444, 15.738], [3.662, 4.728, 15.981], [1.179, 7.746, 15.987], [8.092, 0.814, 17.636], [1.552, 9.907, 17.864], [5.845, 4.024, 17.75], [3.386, 6.867, 17.721], [5.596, -0.161, 18.135], [7.208, 9.1, 17.932], [3.662, 2.935, 18.029], [1.05, 6.132, 18.157], [1.234, 3.622, 18.407], [3.068, 0.384, 18.258], [6.636, 6.675, 18.217], [4.486, 9.498, 18.403], [7.036, 2.609, 19.816], [-0.542, 11.008, 19.521], [3.988, 4.884, 19.68], [1.842, 8.03, 19.9], [0.916, 1.032, 20.06], [2.528, 10.438, 20.066], [6.557, 4.979, 20.095], [4.434, 7.429, 19.878], [3.013, 2.24, 20.36], [4.744, 11.393, 20.512], [1.032, 5.404, 20.582], [6.557, 8.546, 20.393], [7.083, 0.458, 21.848], [0.637, 9.932, 21.798], [5.351, 3.612, 22.002], [3.349, 6.546, 21.868], [2.9, 4.149, 21.928], [4.734, 1.3, 22.06], [0.347, 7.468, 21.925], [6.047, 10.125, 22.22], [0.627, 2.9, 22.027], [2.465, 0.093, 22.153], [6.152, 6.372, 22.206], [4.498, 8.439, 23.423]]}}], "notes_on_the_results": {"notes": ["in its cell the two crystals have mixed, so the interface isn't abrupt: the barrier there is that of the mixed layer found, and not of the contact's own crystal and face, and the interface energy includes the heat of that reaction, as far as this thin cell and short search let it go", "the search could add or remove atoms at the chemical potentials given, as if from a reservoir, and the interface energy includes what that gained; had the two crystals been their only source, with pure elements left over or the alloy's proportions shifted, the same cells would give 0.54 J/m², or less if those elements reacted in turn", "along (001) this ordered alloy is a stack of pure planes, and the search tried only three of each face's four endings, so which parent compound's layer meets the contact, and a surplus of up to a plane, may come from that limit or from only a slight preference"]}, "run_times": ["structure search with the learned potential PET-MAD (192 atoms): 931 s on 16 vCPUs (AMD EPYC).", "r²SCAN relaxation in our DFT code (192 atoms): 2,558 s on 16 vCPUs (Intel Xeon).", "r²SCAN single point in our DFT code (192 atoms): 631 s on 60 vCPUs (Intel Xeon)."]}